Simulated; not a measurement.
{"formula": "Rb6I5Br", "space_group": "C2/m", "property": "spin–orbit splittings at the band edges", "method": {"name": "r²SCAN with spin–orbit coupling", "program": "dft", "known_error": "In our tests on 11 semiconductors with no atom heavier than tellurium, r²SCAN's split-off energies were typically 5% under the measured ones (in Carrier and Wei, arXiv:cond-mat/0403409), while its gaps are usually too narrow, and its spin splittings have had only one test against measurement (Sakano et al., arXiv:1205.3005)."}, "notes": ["The bands, and so the gap, were made self-consistent with spin–orbit coupling, with no atom moved.", "The crystal has an inversion, which with time reversal keeps every level twofold, so no band's spins are split.", "The remaining notes are on the crystal's structure and ground state.", "The gap of a halide in r²SCAN+rVV10 is typically 25 to 35% too narrow, by our tests.", "With spin–orbit coupling a gap in r²SCAN+rVV10 is usually too narrow, so it needn't be nearer the real one than the gap without."], "values": {"r²SCAN_gap_without_the_coupling_eV": 4.52, "r²SCAN_gap_with_the_coupling_eV": 4.22, "valence_top_at": "Γ", "conduction_bottom_at": "Γ", "valence_spin_splitting_meV": 0, "valence_spin_splitting_coefficient_α_eV_Å": 0, "conduction_spin_splitting_meV": 0, "conduction_spin_splitting_coefficient_α_eV_Å": 0}, "structure": {"cell": {"a": 8.855, "b": 15.332, "c": 8.851, "beta": 109.5}, "sites": [["Rb", "4i", 0.2603, 0, 0.7456], ["Rb", "8j", 0.2418, 0.339, 0.7429], ["I", "2a", 0, 0, 0], ["I", "4g", 0, 0.3293, 0], ["I", "4h", 0, 0.1659, 0.5], ["Br", "2d", 0, 0.5, 0.5]], "relaxed_in": "r²SCAN+rVV10", "starting_structure": "a calculated one from the Alexandria database"}, "ground_state": {"method": "r²SCAN+rVV10", "program": "dft", "energy_above_hull_meV_per_atom": 4, "magnetic_order": "none"}, "notes_on_the_results": {"notes": ["Without the coupling, the valence edge at Γ has three levels within 3.5 meV. With it, the second pair of levels there lies 6.7 meV lower than the first, and the third 416 meV lower. The closest fit to one threefold level has a split-off energy of 412 meV. That doesn't count as a value, since without the coupling another level lies 318 meV lower, and the coupling here may be strong enough to mingle the two.", "Without the coupling, the conduction edge isn't a threefold level that lies clear of the other bands, so it gets no split-off energy."]}, "run_times": {"this_property": ["r²SCAN single point, 2 runs (12 atoms): 12 s (3×3×3 k-mesh) and 24 s (80 k-points) on 4 vCPUs (Intel Xeon).", "r²SCAN single point with band energies (12 atoms, 3×3×3 k-mesh, bands at 52 k-points): 11 s on 16 vCPUs (Intel Xeon).", "r²SCAN single point with band energies (12 atoms, 3×3×3 k-mesh, bands at 5 k-points): 10 s on 4 vCPUs (Intel Xeon).", "r²SCAN+SOC single point with band energies (12 atoms, 3×3×3 k-mesh, with a search for the band edges over many further k-points): 19 s on 16 vCPUs (Intel Xeon).", "Together these used 11 vCPU-minutes."]}}